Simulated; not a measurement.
{"subject": "Segregation of C in place of Si to the Σ5 (310)[001] symmetric tilt boundary of NiSi2 (fluorite)", "series": ["Guests in place of Si at the Σ5 (310)[001] symmetric tilt boundary of NiSi2 (fluorite), in which the guest changes", "C in place of Si at the grain boundaries of NiSi2 (fluorite), in which the boundary changes"], "method": "Plane-wave PAW r²SCAN, at a cutoff of 480 eV, with no spin–orbit coupling, zero-point energy or entropy. The periodic cell has 168 sites and one guest for every 0.92 nm² of the boundary, 10.1 Å from its images. Its size is fixed, and its second boundary, whose atoms are held, is 12.3 Å away. The learned potential PET-MAD proposed forms at the boundary from 91 starts. r²SCAN relaxed 7 of those forms, mostly the likeliest to be lowest. The perfect crystal, in a cell of 96 sites, was searched likewise. Throughout, the perfect crystal included, the guest replaces one Si atom. It may prefer another sort of site, which isn't compared here. A guest beside a vacancy wasn't tried, and a large one may lie lower there. Relaxations ran to 0.015 eV/Å, looser than the program's default, on 4 k-points with a Gaussian smearing of 0.25 eV. Each energy is a single point on 28 k-points, at a smearing of 0.15 eV, with a search for lower electronic states, extrapolated to no smearing. In those the program solves a few k-points and interpolates to the rest, which isn't its default, and the search's trials take a coarser mesh. The other cells' meshes are about as dense. The other methods are such single points on r²SCAN's lowest structures, scaled to their own volume of NiSi2: PBEsol (390 eV, lengths × 1.0007) and RPBE (390 eV, lengths × 1.0174). Neighbours are an element's atoms up to 1.25 times as far as its nearest. A segregation energy is a form's energy less that of the guest's lowest form in the perfect crystal, so a negative one means that the boundary binds it. Whether the guest would dissolve or precipitate isn't tested.", "known_errors": "In our tests on 6 cases in conducting compounds, twice the area moved the lowest segregation energy by 0.03 eV on average (3% of the mean size, and at most 0.05 eV), and the change in the work of separation by 0.02 eV on average (2% of the mean size, and at most 0.03 eV). Harder searches on other potentials found a form over 0.05 eV lower, in the bulk or at the boundary, in 1 of 20 random cases, and on the faces in 1 of 20. The wider cells were of NiAl, RuAl and TiN, the searches were in those, ZrN and TaN, and neither had a silicide or an antisite. ", "lab_check": "Too few measurements could be compared to pass or fail our segregation energies in conducting compounds. Against the only one, a loosely measured free energy in NiAl, r²SCAN bound the guest too strongly, by 438% of the measured size.", "clean_boundary": {"method": "r²SCAN", "crystal": "fluorite", "sigma": 5, "disorientation_deg": 36.87, "energy_J_m2": 0.841, "excess_volume_A": 0.36, "roomiest_hole_radius_A": 2.58, "roomiest_hole_radius_in_the_bulk_A": 2.33, "repeat_in_coincidence_cells": 1, "found_by": "A search of 4,698 trials on interatomic potentials, ranked by the learned PET-MAD, varied the grains' slide, the boundary's number of atoms and its repeat, at the crystal's composition. r²SCAN relaxed the lowest candidates, and this is the lowest of those that ended soundly, or the simplest that ties with it."}, "in_the_perfect_crystal": [{"form": "off its site, with one Si site left empty 2.1 Å away", "r²SCAN": {"site_without_the_guest": {"neighbours": "4 Ni at a mean 2.33 Å and 6 Si at a mean 2.69 Å", "Voronoi_volume_A3": 14.0}, "guest_off_that_site_A": 2.12, "guest_to_neighbours_A": {"Si": [1.85, 1.86, 1.94, 2.09], "Ni": [1.93]}, "guest_Voronoi_volume_A3": 9.2, "largest_move_of_the_host_A": 1.33, "guest_Bader_charge_e": -2.56}}], "at_the_boundary": [{"form": "in place of Si, on the plane (the roomiest site)", "such_places_per_nm2": 2.18, "r²SCAN": {"site_without_the_guest": {"neighbours": "1 Ni at a mean 2.19 Å and 4 Si at a mean 2.41 Å", "Voronoi_volume_A3": 16.1}, "guest_off_that_site_A": 0.31, "guest_to_neighbours_A": {"Si": [2.0, 2.01, 2.05, 2.12], "Ni": [2.18]}, "guest_Voronoi_volume_A3": 12.0, "largest_move_of_the_host_A": 0.32, "guest_Bader_charge_e": -2.34, "segregation_energy_eV": -2.12}}, {"form": "off its site, 1.0 Å from the plane, with one Si site left empty 2.3 Å away", "such_places_per_nm2": 2.18, "r²SCAN": {"site_without_the_guest": {"neighbours": "4 Ni at a mean 2.38 Å and 5 Si at a mean 2.75 Å", "Voronoi_volume_A3": 15.5}, "guest_off_that_site_A": 2.26, "guest_to_neighbours_A": {"Si": [1.91, 1.91, 1.91, 1.97], "Ni": [2.16]}, "guest_Voronoi_volume_A3": 11.6, "largest_move_of_the_host_A": 0.43, "guest_Bader_charge_e": -2.7, "segregation_energy_eV": -2.1}}, {"form": "off its site, 1.0 Å from the plane, with one Si site left empty 1.9 Å away", "such_places_per_nm2": 2.18, "r²SCAN": {"site_without_the_guest": {"neighbours": "3 Ni at a mean 2.27 Å and 6 Si at a mean 2.63 Å", "Voronoi_volume_A3": 14.0}, "guest_off_that_site_A": 1.91, "guest_to_neighbours_A": {"Si": [1.89, 1.92, 1.92, 2.03], "Ni": [2.13]}, "guest_Voronoi_volume_A3": 11.5, "largest_move_of_the_host_A": 0.38, "guest_Bader_charge_e": -2.64, "segregation_energy_eV": -1.93}}, {"form": "off its site, 1.0 Å from the plane, with one Si site left empty 2.1 Å away", "such_places_per_nm2": 2.18, "r²SCAN": {"site_without_the_guest": {"neighbours": "3 Ni at a mean 2.33 Å and 6 Si at a mean 2.72 Å", "Voronoi_volume_A3": 16.0}, "guest_off_that_site_A": 2.1, "guest_to_neighbours_A": {"Si": [1.91, 1.91, 1.94, 1.99], "Ni": [2.09]}, "guest_Voronoi_volume_A3": 11.7, "largest_move_of_the_host_A": 0.38, "guest_Bader_charge_e": -2.68, "segregation_energy_eV": -1.87}}, {"form": "off its site, 1.0 Å from the plane, with one Si site left empty 1.8 Å away", "such_places_per_nm2": 2.18, "r²SCAN": {"site_without_the_guest": {"neighbours": "4 Ni at a mean 2.42 Å and 4 Si at a mean 2.54 Å", "Voronoi_volume_A3": 14.0}, "guest_off_that_site_A": 1.81, "guest_to_neighbours_A": {"Si": [1.9, 1.92, 1.98, 2.0], "Ni": [2.0]}, "guest_Voronoi_volume_A3": 11.5, "largest_move_of_the_host_A": 0.97, "guest_Bader_charge_e": -2.62, "segregation_energy_eV": -1.6}}, {"form": "off its site, 0.2 Å from the plane, with one Si site left empty 2.5 Å away", "such_places_per_nm2": 2.18, "r²SCAN": {"site_without_the_guest": {"neighbours": "3 Ni at a mean 2.31 Å and 6 Si at a mean 2.65 Å", "Voronoi_volume_A3": 14.9}, "guest_off_that_site_A": 2.52, "guest_to_neighbours_A": {"Si": [1.82, 1.83, 1.85], "Ni": [2.01]}, "guest_Voronoi_volume_A3": 12.4, "largest_move_of_the_host_A": 1.17, "guest_Bader_charge_e": -2.48, "segregation_energy_eV": -1.05}}, {"form": "off its site, 2.0 Å from the plane, with one Si site (the tightest) left empty 2.8 Å away", "such_places_per_nm2": 2.18, "r²SCAN": {"site_without_the_guest": {"neighbours": "4 Ni at a mean 2.30 Å and 6 Si at a mean 2.69 Å", "Voronoi_volume_A3": 13.7}, "guest_off_that_site_A": 2.8, "guest_to_neighbours_A": {"Si": [1.88, 1.89, 2.0], "Ni": [2.02, 2.13]}, "guest_Voronoi_volume_A3": 10.2, "largest_move_of_the_host_A": 1.25, "guest_Bader_charge_e": -2.24, "segregation_energy_eV": 0.28}}], "lowest_form": {"segregation_energy_eV": {"r²SCAN": -2.12, "PBEsol": -2.24, "RPBE": -1.89}, "agreement": "The methods agree on the sign. In r²SCAN, PBEsol and RPBE the boundary binds the guest. They span 0.35 eV, or 16% of the largest."}, "cohesion": {"method": "The cell is parted at the weakest cut that was found for the clean boundary (others may be as weak) by 13 Å of vacuum, with a dipole correction, and relaxed. The change in the work of separation is the guest's energy on the faces less that in its lowest form at the boundary (Rice and Wang's measure), so a positive one strengthens it and a negative one embrittles it. This is ideal brittle parting, with no plasticity, and it matters only as far as the guest gathers there. r²SCAN relaxed 6 of the potential's forms on the faces.", "lab_check": "Too few measurements could be compared to pass or fail our changes to cohesion in conducting compounds. r²SCAN had the right sign for 0 of 2 guests that mechanical tests find to strengthen NiAl's boundaries, or for 2 of 2 with the guest left where the cut finds it. No other compound was checked.", "doubts": ["Some of these results are doubtful; see the notes after them."], "with_the_guest_in_its_lowest_form_on_or_just_under_either_face": {"form": "in place of Si, 0.8 Å beneath the outermost plane of a face, though open to the vacuum", "r²SCAN": {"site_without_the_guest": {"neighbours": "3 Si at a mean 2.36 Å and 1 Ni at a mean 2.52 Å"}, "guest_off_that_site_A": 0.72, "guest_to_neighbours_A": {"Si": [1.85, 1.88, 1.92], "Ni": [2.04]}, "largest_move_of_the_host_A": 0.29, "guest_Bader_charge_e": -2.39, "change_in_work_function_eV": -0.06, "segregation_energy_eV": -2.31}, "change_in_work_of_separation_eV_per_guest": {"r²SCAN": -0.18, "PBEsol": -0.26, "RPBE": -0.33}, "at_this_coverage": {"r²SCAN": {"J_m2": -0.03, "percent_of_the_clean_work": -1.3}}, "agreement": "The methods agree on the sign. In r²SCAN, PBEsol and RPBE it lowers the work of this parting, which may not be the easiest. They span 0.15 eV, or 45% of the largest."}, "with_the_guest_left_where_that_cut_finds_it": "That cut misses the guest, which stays 2.1 Å under a face.", "notes_on_the_results": {"doubts": ["Relaxed again without the guest, the host of the lowest form on the faces ends in another form, 0.18 eV below the clean parted cell in r²SCAN. The guest's energies there count from that host. If it takes that form only once the guest has gone, they're too high by as much.", "A form on the faces that relaxed about 0.5 eV lower isn't counted, since in it the guest and another defect lie apart.", "So its faces are metastable, and the value of a guest that disturbs them is unsure by up to about 0.9 eV."]}}, "structure": {"about": "The lowest form at the boundary, relaxed in r²SCAN, in Å, from the guest outwards. The boundary is normal to z.", "cell": [[5.386, 8.516, 0.0], [-5.386, 8.516, 0.0], [0.0, 0.0, 24.56]], "atoms": "C 0.00 0.00 0.00; Si -1.21 0.96 -1.28; Si 1.41 -1.38 -0.42; Si -1.21 -1.59 -0.44; Si 1.37 0.96 -1.30; Ni 0.01 0.75 2.05; Si 1.46 2.42 1.50; Si -1.37 2.55 1.45; Si 1.35 -1.00 2.97; Si -1.36 -1.00 2.98; Ni -2.50 -0.69 -2.28; Ni 0.27 -3.13 -1.48; Ni 0.10 1.86 -3.03; Ni 2.78 -0.67 -2.25; Ni 2.63 -2.12 1.40; Ni -2.69 -2.09 1.38; Ni -2.66 2.56 -0.48; Ni 2.64 2.60 -0.48; Si -1.15 -2.36 -3.11; Si -1.20 0.18 -3.94; Si -3.82 -1.48 -0.55; Ni -1.35 -3.94 0.15; Si 1.46 0.19 -3.93; Si 1.50 -2.34 -3.16; Si 1.61 -3.95 0.13; Si -3.91 0.99 -1.43; Si -1.22 3.62 -2.07; Si -1.30 1.43 3.92; Si 1.28 1.43 3.95; Si 4.03 -1.74 -0.50; Si 4.07 1.09 -1.44; Si 1.49 3.58 -2.27; Si -1.37 -3.66 2.41; Si 1.36 -3.69 2.49; Ni -1.36 4.57 0.15; Si 1.58 4.60 0.14; Ni -0.01 -2.74 4.03; Ni 0.14 -1.49 -4.87; Si -4.02 -0.97 3.01; Si 4.01 -0.98 3.03; Ni 2.64 3.19 3.37; Ni -2.67 3.19 3.38; Si -1.22 -4.87 -2.05; Si -3.85 -2.34 -3.16; Si -3.89 0.19 -3.93; Ni 2.65 -0.21 4.85; Ni -2.67 -0.21 4.86; Ni 0.26 5.36 -1.52; Si -1.20 2.75 -4.72; Si -1.35 4.87 2.40; Si 1.35 4.87 2.48; Si 1.50 -4.94 -2.25; Si 1.49 2.75 -4.72; Si 4.16 0.19 -3.92; Si 4.03 1.51 4.06; Si -4.05 1.50 4.09; Si 1.34 -1.89 5.70; Si -1.36 -1.89 5.69; Ni -0.03 2.34 5.72; Ni -2.50 -4.07 -3.94; Ni -2.56 1.06 -5.60; Si -1.40 -5.95 1.47; Ni 2.82 1.05 -5.59; Si 1.49 -6.09 1.52; Ni -2.52 4.46 -3.93; Si -1.33 4.11 4.95; Si 1.31 4.08 4.99; Si -1.21 -3.19 -5.66; Si 1.52 -3.19 -5.65; Si -1.21 -0.63 -6.54; Si 1.34 0.68 6.57; Si 1.50 -0.64 -6.54; Si -1.38 0.67 6.57; Si -1.35 -4.44 4.95; Si 1.33 -4.45 4.99; Si -1.19 6.18 -3.10; Ni 0.00 5.81 4.02; Si 4.02 -1.87 5.68; Si -4.03 -1.88 5.69; Ni 0.12 -6.61 -3.10; Ni 0.17 3.62 -6.41; Ni -0.01 -1.03 7.37; Si -1.19 -5.75 -4.77; Si -1.17 1.92 -7.24; Si 1.49 -5.75 -4.76; Si -3.89 -0.63 -6.53; Si 1.47 1.90 -7.28; Si 3.98 0.68 6.57; Si -4.03 0.68 6.57; Si 4.18 -0.63 -6.54; Si -1.21 5.33 -5.65; Si 1.52 5.33 -5.64; Ni 0.00 -7.65 2.33; Ni -2.69 -3.57 6.64; Ni 2.70 -3.57 6.64; Ni 0.17 -4.88 -6.45; Ni -2.56 -2.30 -7.37; Si 1.32 3.23 7.44; Ni 0.15 0.20 -8.22; Ni 2.85 -2.30 -7.37; Si -1.35 3.22 7.45; Ni -0.03 -6.14 5.80; Si -0.05 -8.44 0.30; Si -3.91 1.90 -7.29; Ni 0.14 7.05 -4.83; Si 1.34 -2.69 8.29; Si -1.34 -2.70 8.30; Ni 2.65 1.56 8.30; Ni -2.73 1.56 8.30; Si -1.37 -0.16 9.07; Si -1.19 -4.01 -8.16; Si 1.31 -0.17 9.09; Si 1.48 -4.01 -8.19; Si 1.33 -5.27 7.48; Si -1.35 -5.27 7.49; Si -1.18 4.50 -8.15; Si 1.47 4.50 -8.18; Si -1.23 -1.53 -9.25; Si 1.53 -1.52 -9.24; Ni -2.54 2.79 -8.86; Ni 2.84 2.79 -8.86; Ni -5.24 0.20 -8.22; Si -1.18 -6.60 -7.25; Si -1.23 1.14 -9.74; Si 4.01 -0.16 9.06; Si -4.07 -0.17 9.09; Ni 0.03 4.11 9.13; Si 1.50 1.12 -9.85; Si -3.86 -1.52 -9.24; Ni 0.03 -4.40 9.16; Si -1.33 5.82 8.29; Si 1.33 5.83 8.29; Si 4.16 -1.53 -9.25; Si -1.35 2.42 9.98; Ni 2.68 -1.82 9.94; Ni -2.71 -1.82 9.94; Ni 0.14 -3.36 -9.94; Ni -0.01 7.50 7.35; Si 1.37 2.38 10.19; Si 4.15 1.14 -9.74; Si -3.89 1.12 -9.85; Ni -0.08 0.64 10.70; Ni -2.49 -0.35 -10.91; Ni 0.14 5.15 -9.94; Ni 2.89 -0.35 -10.91; Si -1.37 3.61 -10.73; Si 1.55 3.47 -10.79; Si -1.32 -3.50 10.85; Si 1.46 -3.60 10.83; Si -1.36 -6.10 9.98; Si -1.41 -1.00 11.70; Si -1.37 -4.90 -10.73; Si 1.47 -0.74 11.79; Si 1.38 -6.13 10.19; Si 1.46 4.92 10.83; Si 1.55 -5.04 -10.79; Si -1.32 5.02 10.85; Ni 1.31 1.52 -12.07; Si -1.18 1.50 -12.09; Si 0.20 -2.58 -11.98; Si 3.98 -1.00 11.70; Si -3.92 -0.74 11.79; Ni -2.50 3.35 11.79; Ni 2.89 3.35 11.79; Ni -4.08 1.52 -12.07; Si 4.20 1.50 -12.09; Ni -0.08 -7.88 10.70; Si 0.20 5.94 -11.98"}, "run_times": ["relaxations with the learned potential PET-MAD, which propose the guest's sites, 3 runs (96 to 168 atoms): 131 to 1,414 s each on 16 vCPUs (AMD EPYC, Intel Xeon).", "r²SCAN relaxation, 19 runs (96 to 168 atoms): 52 to 804 s each on 8 vCPUs (AMD EPYC, Intel Xeon).", "r²SCAN single point, with a search for lower electronic states, in the DFT code, 2 runs (96 atoms): 416 to 453 s each on 8 vCPUs (AMD EPYC, Intel Xeon).", "PBEsol stresses of the perfect crystal, for its lattice, in the DFT code (3 atoms): 6 s on 16 vCPUs (AMD EPYC).", "PBEsol single point, with a search for lower electronic states, in the DFT code, 2 runs (96 atoms): 225 to 324 s each on 8 vCPUs (AMD EPYC, Intel Xeon).", "RPBE stresses of the perfect crystal, for its lattice, in the DFT code (3 atoms): 6 s on 16 vCPUs (AMD EPYC).", "RPBE single point, with a search for lower electronic states, in the DFT code, 2 runs (96 atoms): 258 to 371 s each on 8 vCPUs (AMD EPYC, Intel Xeon).", "r²SCAN single point, with a search for lower electronic states, in the DFT code (168 atoms): 38 s on one H100.", "r²SCAN single point, with a search for lower electronic states, in the DFT code, 7 runs (168 atoms): 744 to 973 s each on 16 vCPUs (AMD EPYC, Intel Xeon).", "PBEsol single point, with a search for lower electronic states, in the DFT code (168 atoms): 407 s on 16 vCPUs (AMD EPYC).", "PBEsol single point, with a search for lower electronic states, in the DFT code, 5 runs (168 atoms): 26 to 59 s each on one H200.", "RPBE single point, with a search for lower electronic states, in the DFT code (168 atoms): 397 s on 16 vCPUs (AMD EPYC).", "RPBE single point, with a search for lower electronic states, in the DFT code, 4 runs (168 atoms): 25 to 32 s each on one H200.", "r²SCAN relaxation, 5 runs (168 atoms): 18 to 21 s each on one H200.", "r²SCAN relaxation, 8 runs (168 atoms): 134 to 655 s each on 16 vCPUs (AMD EPYC, Intel Xeon).", "r²SCAN single point, with a search for lower electronic states, in the DFT code, 4 runs (168 atoms): 50 to 58 s each on one H200.", "RPBE single point, with a search for lower electronic states, in the DFT code (168 atoms): 27 s on one H100."]}